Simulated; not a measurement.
{"formula": "BaSnS3", "space_group": "Pnma", "property": "point defect", "of": {"defect": "Sn on Ba's site"}, "method": {"name": "HSE06 supercell at one k-point, with the atoms held where r²SCAN+rVV10 left them after a search in PBEsol, and corrected for its size", "program": "VASP 6.6.1, with our DFT code for the band gap and the permittivities, and pydefect 0.10.1 for the correction"}, "notes": ["Charges from +2 to 0 were calculated, in a supercell of 80 atoms whose images lie 11.6 Å apart. There, at one mean-value k-point, away from Γ, VASP relaxed ten defect structures with PBEsol, and then, with r²SCAN+rVV10, the best at each charge that the defect held. A relaxation stops, often at its first step in the second functional, once it is predicted to gain under 4 meV more in the first or 8 meV in the second, and that gain is counted. One that runs out of steps may have up to 50 meV left. The size correction (after Kumagai and Oba) uses a static permittivity of 12 to 20 by axis.", "VASP then ran HSE06 on one of the defect's structures and on the perfect cell, with the atoms held. Those are the states that were stable in r²SCAN or might become so, and the hybrid hasn't tested any other charge. The valence-band top is the perfect cell's highest level, moved by r²SCAN's step from its k-point to the true top, and the gap of 1.7 eV is HSE06's by our DFT code. These values leave out spin–orbit coupling, which hardly changes the ground state's gap.", "Only the nearest neighbours are listed, so longer bonds may be left out.", "The remaining notes are on the crystal's structure and ground state.", "The gap in r²SCAN+rVV10 is typically 20 to 30% too narrow, by our tests."], "caution": "Some of these results are doubtful; see the notes after them.", "values": {"host_band_gap_eV": 1.69, "stable_charges": [0], "further_charges_may_be_stable": true, "transition_levels": []}, "structure": {"cell": {"a": 8.533, "b": 3.933, "c": 14.56}, "sites": [["Ba", "4c", 0.0775, 0.25, 0.174], ["Sn", "4c", 0.3322, 0.25, 0.9427], ["S", "4c", 0.21, 0.25, 0.7903], ["S", "4c", 0.3387, 0.25, 0.5025], ["S", "4c", 0.4719, 0.25, 0.1011]], "relaxed_in": "r²SCAN+rVV10", "starting_structure": "a calculated one from the Materials Project"}, "ground_state": {"method": "r²SCAN+rVV10", "program": "our DFT code", "energy_above_hull_meV_per_atom": 0, "magnetic_order": "none"}, "notes_on_the_results": {"notes": ["The defect is neutral at every Fermi level, with no level found in the gap. No positive state was found to be stable in the gap. No negative state was found to be stable in the gap.", "Counting from the valence-band top, the study from r²SCAN+rVV10's energies, in the same gap, has no level in the gap.", "At a charge of 0, it has 6 S at 2.69 to 3.43 Å, where Ba had 9 S at 3.17 to 3.53 Å (of which 3 S are now 3.56 to 4.18 Å away), and lies 0.6 Å off the site.", "No run was made at a negative charge, since the search stops where PBEsol shows no level of the defect's own for more electrons, so such a state isn't ruled out."], "on_the_method": {"known_error": "This sort of defect wasn't checked systematically, but donors' levels deeper than 0.1 eV were 0.3 eV from measured ones on average, and anion vacancies' 0.5 eV."}}, "run_times": {"this_property": ["Our DFT code, r²SCAN single point, 2 runs (20 atoms): 16 s (20 k-points) and 21 s (84 k-points) on 4 vCPUs (AMD EPYC).", "Our DFT code, r²SCAN single point with band energies, 2 runs (20 atoms, 20 k-points): 7 s (bands at 25 k-points) and 12 s (bands at 46 k-points) on 16 vCPUs (AMD EPYC).", "Our DFT code, r²SCAN single point with band energies (20 atoms, 20 k-points, bands at 7 k-points): 9 s on 4 vCPUs (AMD EPYC).", "Our DFT code, HSE06 single point with band energies (20 atoms, 32 k-points, bands at 4 k-points): 2.7 min on 32 vCPUs (AMD EPYC).", "Our DFT code, r²SCAN single point with band energies (20 atoms, 42 k-points, bands at 4 k-points): 19 s on 4 vCPUs (AMD EPYC).", "Our DFT code, r²SCAN DFPT Γ-point phonons, permittivity and Born charges with their ground state (20 atoms, 48 k-points, further k-points of its own for the field's response): 87 s on 16 vCPUs (AMD EPYC).", "pydefect, finite-size charge corrections, 5 runs: 2 s each on 4 vCPUs (AMD EPYC), summing to 10 s.", "Its runs, timed or not, include those on the perfect crystal, and the semilocal search for the defect's structures."]}}